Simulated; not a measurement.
{"formula": "La4IrPtAg2", "space_group": "P2/m", "property": "plasma frequency and Fermi velocity", "method": {"name": "r²SCAN", "program": "The DFT code and BoltzTraP2 26.3.1", "known_error": "In our tests on 28 metals, its plasma frequencies missed the measured ones by 13% in the median and were mostly too high, most of all in the magnets Fe and FeSn, at 1.7 and 2.6 times the measured."}, "notes": ["BoltzTraP2 interpolated the bands from 1744 irreducible k-points. The sums over the Fermi surface are at 300 K, without spin–orbit coupling. The plasma frequency is Drude's, unscreened. All electrons are taken to have one mean free path λ, which isn't calculated. Correlations that make electrons heavier are left out."], "values": {"plasma_frequency_eV": 3.27, "rms_fermi_velocity_1e5_m_per_s": 4.0, "resistivity_times_mean_free_path_1e-16_ohm_m2": 20.9, "lowest_plasma_frequency_eV": 2.99, "highest_plasma_frequency_eV": 3.68, "resistivity_times_mean_free_path_along_best_axis_1e-16_ohm_m2": 16.6, "resistivity_times_mean_free_path_along_worst_axis_1e-16_ohm_m2": 24.9}, "structure": {"cell": {"a": 7.399, "b": 4.277, "c": 7.771, "beta": 108.49}, "sites": [["La", "2m", 0.2537, 0, 0.7844], ["La", "2n", 0.2312, 0.5, 0.2143], ["Ir", "1a", 0, 0, 0], ["Pt", "1e", 0.5, 0.5, 0], ["Ag", "1f", 0, 0.5, 0.5], ["Ag", "1g", 0.5, 0, 0.5]], "relaxed_in": "r²SCAN", "starting_structure": "a calculated one from the Alexandria database"}, "ground_state": {"method": "r²SCAN", "program": "dft", "energy_above_hull_meV_per_atom": 63, "magnetic_order": "none"}, "notes_on_the_results": {"notes": ["The plasma frequency is 3.68 eV normal to the ab plane, 3.11 along a and 2.99 along b, with a root mean square of 3.27. On their own k-mesh, these sums have 0.75 states per eV and atom at the Fermi level.", "The resistivity times λ is 16.6 × 10⁻¹⁶ Ω m² normal to the ab plane, 22.9 along a and 24.9 along b, with a harmonic mean of 20.9."]}, "run_times": {"this_property": ["r²SCAN single point with band energies, 8 runs (8 atoms, 200 k-points): from 11 s (bands at 257 k-points) to 34 s (bands at 872 k-points) on 16 vCPUs (AMD EPYC), summing to 2.8 min.", "BoltzTraP2, band interpolation and Boltzmann transport, 4 runs (8 atoms, 6 bands): from 3 s (99 irreducible k-points) to 13 s (1,744 irreducible k-points) on 4 vCPUs (AMD EPYC), summing to 24 s.", "Together these used 47 vCPU-minutes."]}}